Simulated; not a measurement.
{"formula": "NaPt(SO4)2", "space_group": "C2/m", "property": "band gap", "method": {"name": "HSE06, without phonons or spin–orbit coupling", "program": "dft", "known_error": "In our one test on a magnet of a 4d or 5d metal HSE06's gap was about 2 eV wider than the measured one, and in 44 magnetic insulators of 3d metals it missed by 0.7 eV on average."}, "notes": ["Whether the gap is direct is judged in the zone of the magnetic cell, which is twice as large as the crystal's primitive cell and folds its bands.", "Excitations within a partly filled d shell can absorb light far below this gap.", "Spin–orbit coupling, which is left out, may change this gap.", "The remaining notes are on the crystal's structure and ground state.", "The magnetic orders were compared without spin–orbit coupling, which is strong on Pt, and can change which is lowest.", "r²SCAN can choose the wrong magnetic order, or give one to a crystal that really has none."], "values": {"band_gap_eV": 2.72, "gap_type": "indirect", "least_direct_gap_eV": 2.78, "band_gap_with_spin_orbit_eV": null, "sizes_of_the_largest_moments_within_atomic_spheres_μB": {"Pt": 0.57}}, "structure": {"cell": {"a": 8.41, "b": 5.134, "c": 7.152, "beta": 93.09}, "sites": [["Na", "2a", 0, 0, 0], ["Pt", "2c", 0, 0, 0.5], ["S", "4i", 0.3593, 0, 0.2851], ["O", "4i", 0.2714, 0, 0.4545], ["O", "4i", 0.2691, 0, 0.1085], ["O", "8j", 0.0307, 0.2623, 0.7131]], "relaxed_in": "r²SCAN", "starting_structure": "a calculated one from the Alexandria database"}, "ground_state": {"method": "r²SCAN", "program": "dft", "energy_above_hull_meV_per_atom": 26, "band_gap_eV": 1.41, "band_gap_with_spin_orbit_eV": 1.33, "magnetic_order": "antiferromagnetic"}, "notes_on_the_results": {"notes": ["HSE06 with spin–orbit coupling isn't set up here for magnets. The change that the coupling makes in r²SCAN would leave a gap of 2.64 eV, but what it does to this partly filled shell there needn't hold in HSE06."]}, "run_times": {"this_property": ["HSE06 single point with band energies (24 atoms, 36 k-points, bands at 4 k-points, spin-polarised): 1.8 min on 16 vCPUs (Intel Xeon)."]}}